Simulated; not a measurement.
{"formula": "Zn2GaAl9", "space_group": "P4/mmm", "property": "optical response and colour of a metal", "method": {"name": "r²SCAN", "program": "dft", "known_error": "In our tests on 21 metals, its reflectance near 633 nm missed the measured one by 4 percentage points in the median, but by 19 to 28 in copper, TiN and AuAl₂, and in an earlier test by 38 in VN."}, "notes": ["The spectrum is that of independent particles, without local fields or spin–orbit coupling. The free electrons' damping isn't calculated, but taken as 0.1 eV. The transitions between bands are smeared by 0.1 eV, and their lifetimes, which would smooth peaks and dips, are left out.", "A reflectance is a flat surface's at normal incidence, and the colour is that of its mirror reflection in daylight. They and ε are means over polarisations. The film is free-standing and has that mean ε, and the sunlight is AM1.5G. The sphere is far smaller than the wavelength, and a value for a range is a mean over photon energy. The dip is the lowest clear local minimum from 390 to 750 nm, and its place is only rough.", "The lowest plasmon is taken as the first energy at which ε₁ rises through zero with an ε₂ under 2, or under 5 if that zero is sharp. The strongest peak of energy loss can lie far higher. Over 8 eV ε₁ often grazes zero, so the plasmon can be many eV wide, and another zero could have counted. Its energy hasn't been tested against measurement."], "values": {"unscreened_plasma_energy_of_free_electrons_eV": 11.05, "least_unscreened_plasma_energy_over_polarisations_eV": 10.8, "polarisation_of_plasmon_and_onset": "none, as they are those of the mean ε", "lowest_plasmon_eV": 15.48, "interband_onset_eV": null, "reflectance_percent": {"450 nm": 90, "550 nm": 88, "633 nm": 85, "650 nm": 83}, "permittivity_at_633_nm": {"ε1": -51, "ε2": 43}, "dip_in_reflectance": {"wavelength_nm": 720, "reflectance_percent": 77}, "interband_ε2": {"0.5 eV": 149, "0.75 eV": 92, "1 eV": 32, "1.25 eV": 17, "1.5 eV": 16, "2 eV": 37, "3 eV": 7.7, "5 eV": 1.3}, "plasmonic_quality_−ε1/ε2_at_633_nm": 1.2, "colour_CIELAB": {"L*": 95, "a*": -1, "b*": -1, "C*": 2}, "sunlight_absorbed_by_an_opaque_piece_percent": 10, "daylight_through_a_10_nm_film_percent": 7, "width_of_hyperbolic_range_eV": 0.0, "absorption_of_a_small_sphere_in_water_um2_per_um3": {"400 to 700 nm": 3.0, "700 to 1350 nm": 1.1}, "mean_interband_ε2_from_800_to_2500_nm": 55}, "structure": {"cell": {"a": 3.986, "c": 11.911}, "sites": [["Zn", "2g", 0, 0, 0.3334], ["Ga", "1a", 0, 0, 0], ["Al", "1c", 0.5, 0.5, 0], ["Al", "2e", 0, 0.5, 0.5], ["Al", "2h", 0.5, 0.5, 0.3342], ["Al", "4i", 0, 0.5, 0.1693]], "relaxed_in": "r²SCAN", "starting_structure": "a calculated one from the Alexandria database"}, "ground_state": {"method": "r²SCAN", "program": "dft", "energy_above_hull_meV_per_atom": 46, "magnetic_order": "none"}, "notes_on_the_results": {"notes": ["The free electrons' plasma energy is 11.05 eV (11.2 across c and 10.8 along c). With the transitions between bands, the lowest plasmon lies at 15.48 eV, where the mean ε₁ rises through zero and ε₂, with the free electrons' part, is 0.15.", "Up to 8 eV, the mean ε₂ of the transitions between bands has a local peak of 48 at 1.9 eV. It is already over 1 at 0.3 eV, the lowest energy that is looked at, so no onset is given. A clear window, in which it stays under 1 just above the plasmon, is looked for only where the plasmon lies under 5 eV.", "Between 0.5 and 5 eV, a small sphere of it in water absorbs with its most prominent peak at 1.70 eV, where its cross-section for each volume is 3.5 μm² per μm³ and ε is −27 + 33i for the polarisation that absorbs most. By 5 eV that cross-section has risen further, to 22. The sphere's plasmon needs ε₁ near −3.5 and a small ε₂."]}, "run_times": {"this_property": ["r²SCAN single point with independent-particle optics (12 atoms, 324 k-points, 162-point k-mesh for the optics, 95 bands, k·p interpolation between the k-points): 1.9 min on 4 vCPUs (AMD EPYC)."]}}